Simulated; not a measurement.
{"formula": "Sc3Si2", "space_group": "P4/mbm", "property": "electric field gradients and quadrupole couplings", "method": {"name": "r²SCAN", "program": "dft", "known_error": "In our tests on 74 crystals, none a known magnet or with a U, 83 quadrupole couplings lay typically 10% from the measured ones, but small ones can be far off, and in four salts with nearly degenerate d orbitals Fe's Mössbauer splittings were mostly 1.6 to 3 times too large."}, "notes": ["The gradients are for atoms at rest. Vzz is the tensor's principal value of largest size. A coupling is the size of eQVzz/h, for the isotope's tabulated quadrupole moment Q (Stone, IAEA, INDC(NDS)-0833, 2021). A site's number counts its element's sites in the structure's order.", "The gradients are those of the magnetic state, whose order, uneven filling of the orbitals or slight distortion can give a site a gradient or an asymmetry that the structure's symmetry forbids. Where it makes a site's atoms differ, the largest is given. An NQR line leaves out the hyperfine field of that order, which would split it."], "caution": "Some of these results are doubtful; see the notes after them.", "structure": {"cell": {"a": 7.011, "c": 3.944}, "sites": [["Sc", "2a", 0, 0, 0], ["Sc", "4h", 0.1745, 0.6745, 0.5], ["Si", "4g", 0.3781, 0.8781, 0]], "relaxed_in": "r²SCAN", "starting_structure": "a calculated one from the Open Quantum Materials Database"}, "values": {"sites": {"Sc1": {"Vzz_1e21_V_per_m2": 1.97, "asymmetry": 0.0, "Vzz_axis": "along c", "isotope": "45Sc", "quadrupole_coupling_size_MHz": 10.5, "highest_NQR_line_MHz": 2.25}, "Sc2": {"Vzz_1e21_V_per_m2": 0.64, "asymmetry": 0.47, "Vzz_axis": "at right angles to c", "isotope": "45Sc", "quadrupole_coupling_size_MHz": 3.4, "highest_NQR_line_MHz": 0.712}, "Si": {"Vzz_1e21_V_per_m2": 2.58, "asymmetry": 0.39}}}, "ground_state": {"method": "r²SCAN", "program": "dft", "energy_above_hull_meV_per_atom": 54, "magnetic_order": "ferromagnetic", "kind_of_order_is_decided_in_this_method": false}, "notes_on_the_results": {"notes": ["At Si, a coarser mesh of k-points may change the gradient by up to a quarter, or by 0.04 × 10²¹ V/m² where it is small.", "The remaining notes are on the crystal's structure and ground state.", "The magnetic order is undecided, since the lowest states are too close to rank with confidence. DFT often gives a metal weak moments that the real one lacks, so this one's may not be real."]}, "run_times": {"this_property": ["r²SCAN single point with electric field gradients, 2 runs (10 atoms, spin-polarised): 22 s (980 k-points) and 44 s (2,106 k-points) on 16 vCPUs (Intel Xeon)."]}}